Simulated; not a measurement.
{"formula": "Hf5Ru4In", "space_group": "P4/mmm", "property": "orbital make-up of the electronic states", "method": {"name": "r²SCAN, with Löwdin's projections of the states", "program": "our DFT code", "known_error": "In our tests on 61 crystals, our DFT code and VASP agreed within 0.05 eV on a centre and 1 point on a share nine times in ten, but another choice of orbitals often changes a share by 10 to 60% of itself, and typically moves a centre by 0.1 eV, or by 0.3 for an early metal's d and 0.7 for a metal's p."}, "notes": ["Our DFT code projects the states on free atoms' orbitals, made orthogonal by Löwdin's method, and our own script averages over energy, so counts and shares are approximate.", "A shell's centre is the mean energy of the middle 80% of its filled states, over all its element's atoms, and its marks are the means around their 10% and 90% points. Its count includes its share of the bonds, so a formally empty shell has one too.", "Energies are from the Fermi level, and states are counted down to −12 eV, or −17 for Hf 5d, In 5s and In 5p. A shell may have gaps between its marks, so its centre is a mean and needn't be a level. Weight in a distant band can pull a mark far out, and the centre too.", "Densities of states are of both spins, and are converged to about 5%, except beside narrow peaks and in dips. Those at the Fermi level are averaged over about 0.1 eV, so beside a steep edge they take in its tail.", "The rest of the states lies in shells that aren't named, such as most elements' outer s, or in no orbital, as between the atoms. Most metals' empty p shells aren't projected on, so their neighbours' counts and shares take in part of that weight.", "These states are calculated without spin–orbit coupling, which would split Hf 5d and In 5p."], "values": {"filled_shells": {"Hf 5d": {"electrons_per_atom": 2.9, "centre_eV": -2.82, "lower_mark_eV": -4.8, "upper_mark_eV": -0.7}, "Ru 4d": {"electrons_per_atom": 7.3, "centre_eV": -2.86, "lower_mark_eV": -4.4, "upper_mark_eV": -1.5}, "In 5s": {"electrons_per_atom": 1.1, "centre_eV": -6.18, "lower_mark_eV": -8.7, "upper_mark_eV": -3.0}, "In 5p": {"electrons_per_atom": 2.4, "centre_eV": -2.95, "lower_mark_eV": -6.8, "upper_mark_eV": -0.7}}, "states_at_the_fermi_level_per_eV_per_atom": 0.34, "mean_states_per_eV_per_atom_in_ranges_from_the_fermi_level": {"−1.5 to 0 eV": 0.52, "−0.3 to 0 eV": 0.46, "0 to 0.3 eV": 0.3, "0 to 1.5 eV": 0.71}, "shares_at_the_fermi_level_percent": {"Hf 5d": 57, "Ru 4d": 21, "In 5p": 8, "the rest": 14}, "states_at_the_fermi_level_per_eV_per_atom_of_its_element": {"Hf 5d": 0.38, "Ru 4d": 0.18, "In 5s": 0.012, "In 5p": 0.26}}, "structure": {"cell": {"a": 3.194, "c": 17.582}, "sites": [["Hf", "1a", 0, 0, 0], ["Hf", "2g", 0, 0, 0.1855], ["Hf", "2g", 0, 0, 0.3716], ["Ru", "2h", 0.5, 0.5, 0.0923], ["Ru", "2h", 0.5, 0.5, 0.2782], ["In", "1d", 0.5, 0.5, 0.5]], "relaxed_in": "r²SCAN", "starting_structure": "a calculated one from the Alexandria database"}, "ground_state": {"method": "r²SCAN", "program": "our DFT code", "energy_above_hull_meV_per_atom": 45, "magnetic_order": "none"}, "notes_on_the_results": {"notes": ["Within 1.5 eV of the Fermi level the density of states, per eV and atom and averaged over about 0.1 eV, is highest (1.17) at +1.35 eV. Within 1.5 eV of the Fermi level it is lowest (0.30) at +0.10 eV."]}, "run_times": {"this_property": ["Our DFT code, r²SCAN single point with density of states (10 atoms, 363 k-points, 1,764-point k-mesh for the density of states): 26 s on 16 vCPUs (AMD EPYC)."]}}